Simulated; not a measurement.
{"subject": "A step of wet etching: the Y–O bond of Y(OH)₂(H₂O)–OY(OH)₂(H₂O), attacked in water by HCl, with 3 further water molecules", "context": "The cluster is a free molecule that stands for one site of Y₂O₃, with no lattice to hold it. A metal starts with at most four neighbours here, fewer than it has in many solids, and so may react far more easily than its film. Its levels include its uptake of water, which is taken to be fast, so they aren't like for like with a nonmetal's. It can take up only the case's own few waters, which it shares with any second metal, so it may still have too few. The etchant is met in hydrochloric acid and the SC-2 clean. Clusters and etchants are crossed systematically, so this needn't be a workable etch, and one step's rate isn't a film's etch rate.", "cluster_smiles": "[OH][Y]([OH])(<-[OH2])[O:2][Y:1]([OH])([OH])<-[OH2]", "etchant_smiles": "[ClH:3]", "numbered_atoms": "1 is the centre, 2 leaves it, and 3 or an atom like it attacks. Protons on N, O, S and halogens are free to move, so the names are of the starting forms.", "total_charge": 0, "method": {"search": "A learned potential (OrbMol-v2), with a correction for the solvent that we fitted to DFT, searched at random for the complexes, intermediates and saddles, with protons passing directly or by way of the other molecules. It kept only paths on which the named etchant breaks the named bond, though a water may bind the centre too, and which leave the cluster's other bonds whole. So an attack by another of the molecules, on another bond or on a capping group may be faster. It also left out structures with a further bridge to a metal, which can be much lower. Most of that search ran on a quicker network that we taught to copy the potential, which then refined the lowest. A second search tried more of the waters on each metal, and other ways of sharing them and their protons, at the minima and saddles of the likelier paths, and a third did so again at those that then seemed to decide the barrier. DFT converged those that seemed clearly lower, and ωB97M-V chose among them. B3LYP-D4 binds each of a metal's ligands about 10 kJ/mol more weakly than ωB97M-V. That, and its liking for H₃O⁺, were then allowed for in choosing those forms, the paths and the side wells. All structures are closed shells, so no path by way of radicals, or of the solid's own electrons and holes, was searched.", "structures_and_vibrations": "B3LYP-D4 in PySCF, in a C-PCM continuum of water with SMD's radii (but at least 2 Å for metals), then converged the lowest candidates, followed each saddle downhill to both its ends by relaxations in short steps, and gave the vibrations, by differences of its forces. Its basis is def2-SVP on H to F, and def2-TZVP on heavier atoms without the main groups' f functions, with diffuse functions on N, chalcogens and halogens. Every structure, vibration and energy here is from DFT or beyond. ", "energies": "Final energies are single points by PySCF, in the def2-TZVPD basis with density fitting, in SMD's continuum of water at 25 °C, with SMD18's radii for Br and I and at least 2 Å for each metal. Elements past Kr have def2's scalar-relativistic core potentials, and there is no other relativity, no spin–orbit coupling and no counterpoise correction. The second continuum is C-PCM, with 1.2 times the van der Waals radii (1.32 Å for H, and at least 2.4 Å for metals) and no surface tensions. The values in a vacuum are on the same structures. There most ions with two or more negative charges don't bind their last electrons, which only the basis holds in. CCSD(T) is a composite estimate of its basis limit in a vacuum, with ωB97M-V's solvation energy added: Hartree–Fock in quadruple zeta, MP2's correlation extrapolated from triple and quadruple zeta (both by PySCF), and Psi4's DLPNO-CCSD(T) less its local MP2 in triple zeta, with its normal cut-offs, but for a tight one on pairs and looser ones on triples. The bases are jun-cc-pV(n+d)Z for H, B to F and Al to Cl, cc-pwCVnZ for the d block, and aug-cc-pwCVnZ less its highest diffuse shell for the heavier p block, with core potentials from Cu on. The d block's outer cores and the heavier p block's d shells are correlated, and other cores are frozen. On 14 small reactions of ours, the local approximation was 0.014 eV (0.6% of their mean size) from canonical CCSD(T) on average, and at most 0.04 eV (3%), and bound every complex a little too weakly.", "charges_and_bond_orders": "Charges, Wiberg's bond orders (both in intrinsic atomic orbitals) and frontier levels are ωB97M-V's in SMD. Atoms are numbered by their lines in that point's own structure, and angles are in degrees.", "free_energies": "A free energy adds to each method's energy the zero-point and thermal terms of a rigid rotor and harmonic oscillator, with Grimme's free-rotor entropy for soft modes, at 1 mol/L. Each state is the lowest arrangement that was found for it, with no symmetry number or entropy of conformers, so values are for one bond. Changes of conformer and of hydrogen bonds, the moves of protons away from an intermediate's centre or within the reactants' and products' complexes, and a metal's uptake of water are all taken to be fast.", "barriers_and_rates": "The barrier is the largest rise in free energy along the path, from the separate reactants, their complex, or any intermediate that is reached before that rise's top. B3LYP-D4, with estimated thermal terms, judges which minima off the path are so reached. But where such a minimum seemed deep enough to raise the barrier, and its way in lay within about 30 kJ/mol of that top, ωB97M-V at 25 °C settles it for all methods. Every method's barrier is along the path that is lowest by ωB97M-V, which needn't be its own lowest. Rates are Eyring's, with no tunnelling or recrossing. The continuum is that of pure water at 25 °C at every temperature, which is a rough stand-in for a hot or concentrated bath, and its own entropy is counted in the energy. Bringing molecules together costs a gas's entropy here, so a barrier from the separate reactants probably grows too fast with temperature, by roughly 15 kJ/mol in 100 K, and these rates give no reliable activation energy."}, "known_errors": "These calculations missed their check against measurements, in every method. On 31 measured rates of molecules in water, ωB97M-V's barriers are 13 kJ/mol (17%) off on average, which is over a hundredfold in rate. It orders 49 of 53 clearly different pairs of molecules' rates rightly, but its differences are about as far off as the measured ones are large. Against 19 etch rates of Si, Ge and their compounds, each taken as one site's barrier, it's 27 kJ/mol (30%) off, and orders only 16 of 21 clear pairs rightly, so it doesn't predict selectivities. Its 22 activation energies are 30 kJ/mol (51%) too low on average. No molecule tested an oxidation, fluoride's attack on Si, or any bond of Si or Ge but Si–O, and nothing tested HfO₂, ZrO₂, a low-k film or any III–V compound but AlN. For metals, ωB97M-V's barriers are 15 kJ/mol (29%) too low on average for eight exchanges on dissolved Al and Ga. Against nine etch rates of metals' oxides they are 44 (54%) too low, and order only 8 of 14 clear pairs rightly. In our own tests, three new searches in place of the one, with an earlier and less thorough way of following them up, moved 102 barriers by 4 kJ/mol (6%) on average, 13 of them by over 10, and by at most 26. Converging and vibrating the structures again in a triple-zeta basis on every atom moved 21 smaller cases' barriers by 1.2 kJ/mol (1.4%) on average, and by at most 4. The forces leave out the grid's response. Adding it, on a finer grid, moved 34 structures' free energies by 0.3 kJ/mol on average (0.4% of a typical barrier), and by at most 3.", "separate_reactants": {"about": "The zero of every level is the cluster alone at 1 mol/L, and the etchant together with its waters at 1 mol/L, each in the continuum. That leaves out the coming together of Cl⁻ and H₃O⁺ from a dilute bath, whose free energy is +22 kJ/mol by ωB97M-V at 1 mol/L, from three waters round each. The cluster's form has OH(Y) and OH(Y)(Y) in place of the named form's O(Y)(Y) and OH₂(Y), since none was found that is clearly lower by ωB97M-V. Its metal has taken up no more water there, so the other levels include any that it then binds.", "cluster": {"centre": "Y6", "centre's_charge": 1.62, "centre's_neighbours": [{"atoms": "Y6–O5", "group": "OH(Y), which leaves", "length_ang": 2.226, "bond_order": 0.5, "charge": -0.84, "hydrogen_bonds_accepted": 0}, {"atoms": "Y6–O7", "group": "OH", "length_ang": 2.124, "bond_order": 0.77, "charge": -0.94, "hydrogen_bonds_accepted": 0, "angle_from_the_leaving_atom": 111}, {"atoms": "Y6–O8", "group": "OH₂", "length_ang": 2.311, "bond_order": 0.38, "charge": -0.75, "hydrogen_bonds_accepted": 0, "angle_from_the_leaving_atom": 98}, {"atoms": "Y6–O9", "group": "OH", "length_ang": 2.131, "bond_order": 0.74, "charge": -0.95, "hydrogen_bonds_accepted": 0, "angle_from_the_leaving_atom": 109}], "highest_filled_eV": -10.393, "lowest_empty_eV": 0.466, "imaginary_modes_counted_as_real_per_cm": ["24i"]}, "etchant_with_its_waters": {"molecules": "Cl⁻ + H₃O⁺ + 2 H₂O", "highest_filled_eV": -9.665}}, "mechanism": "binding first: the metal takes a new group, beside its waters or in place of one, and the bond breaks afterwards", "lowest_path_found": [{"point": "the reactants' complex", "molecules": "Y₂H₁₅O₁₀⁺ + Cl⁻", "free_energy_at_25_C_kJ_per_mol": {"ωB97M-V": -140.9, "PBE0-D3(BJ)": -119.2, "r²SCAN-D4": -129.8, "LC-ωPBE-D3(BJ)": -131.6, "ωB97M-V in C-PCM": -187.6}, "energy_without_thermal_terms_by_ωB97M-V_kJ_per_mol": -213.0, "centre": "Y6", "centre's_charge": 1.38, "centre's_neighbours": [{"atoms": "Y6–O5", "group": "OH(Y), which leaves", "length_ang": 2.299, "bond_order": 0.41, "charge": -0.85, "hydrogen_bonds_accepted": 0}, {"atoms": "Y6–O7", "group": "OH", "length_ang": 2.133, "bond_order": 0.79, "charge": -0.91, "hydrogen_bonds_accepted": 0, "angle_from_the_leaving_atom": 165}, {"atoms": "Y6–O8", "group": "OH", "length_ang": 2.202, "bond_order": 0.59, "charge": -0.87, "hydrogen_bonds_accepted": 1, "angle_from_the_leaving_atom": 88}, {"atoms": "Y6–O9", "group": "OH₂", "length_ang": 2.378, "bond_order": 0.34, "charge": -0.74, "hydrogen_bonds_accepted": 0, "angle_from_the_leaving_atom": 89}, {"atoms": "Y6–O12", "group": "OH₂", "length_ang": 2.443, "bond_order": 0.28, "charge": -0.72, "hydrogen_bonds_accepted": 0, "angle_from_the_leaving_atom": 82}, {"atoms": "Y6–O13", "group": "OH₂", "length_ang": 2.415, "bond_order": 0.3, "charge": -0.7, "hydrogen_bonds_accepted": 0, "angle_from_the_leaving_atom": 80}]}, {"point": "saddle 1", "what": "Between the two ends of its descents, Y6–Cl10 forms.", "unstable_mode_per_cm": "57i", "that_mode_mostly_changes": ["Y6–Cl10"], "free_energy_at_25_C_kJ_per_mol": {"ωB97M-V": -121.5, "PBE0-D3(BJ)": -94.6, "r²SCAN-D4": -108.4, "LC-ωPBE-D3(BJ)": -109.7, "ωB97M-V in C-PCM": -172.7}, "energy_without_thermal_terms_by_ωB97M-V_kJ_per_mol": -199.2, "centre": "Y6", "centre's_charge": 1.34, "centre's_neighbours": [{"atoms": "Y6–O5", "group": "OH(Y), which leaves", "length_ang": 2.287, "bond_order": 0.42, "charge": -0.85, "hydrogen_bonds_accepted": 0}, {"atoms": "Y6–O7", "group": "OH", "length_ang": 2.149, "bond_order": 0.74, "charge": -0.93, "hydrogen_bonds_accepted": 0, "angle_from_the_leaving_atom": 162}, {"atoms": "Y6–O8", "group": "OH", "length_ang": 2.22, "bond_order": 0.55, "charge": -0.89, "hydrogen_bonds_accepted": 1, "angle_from_the_leaving_atom": 89}, {"atoms": "Y6–O9", "group": "OH₂", "length_ang": 2.392, "bond_order": 0.32, "charge": -0.74, "hydrogen_bonds_accepted": 0, "angle_from_the_leaving_atom": 93}, {"atoms": "Y6–Cl10", "group": "Cl", "length_ang": 3.339, "bond_order": 0.19, "charge": -0.7, "hydrogen_bonds_accepted": 3, "angle_from_the_leaving_atom": 76}, {"atoms": "Y6–O12", "group": "OH₂", "length_ang": 2.49, "bond_order": 0.25, "charge": -0.72, "hydrogen_bonds_accepted": 0, "angle_from_the_leaving_atom": 79}, {"atoms": "Y6–O13", "group": "OH₂", "length_ang": 2.436, "bond_order": 0.29, "charge": -0.7, "hydrogen_bonds_accepted": 0, "angle_from_the_leaving_atom": 90}], "other_imaginary_modes_counted_as_real_per_cm": ["62i"]}, {"point": "intermediate 1", "what": "an intermediate with the bond whole, and a new group other than water on the metal", "molecules": "Y₂H₁₅O₁₀Cl", "free_energy_at_25_C_kJ_per_mol": {"ωB97M-V": -148.6, "PBE0-D3(BJ)": -115.3, "r²SCAN-D4": -133.1, "LC-ωPBE-D3(BJ)": -135.6, "ωB97M-V in C-PCM": -213.4}, "energy_without_thermal_terms_by_ωB97M-V_kJ_per_mol": -224.3, "centre": "Y6", "centre's_charge": 1.27, "centre's_neighbours": [{"atoms": "Y6–O5", "group": "OH(Y), which leaves", "length_ang": 2.268, "bond_order": 0.45, "charge": -0.84, "hydrogen_bonds_accepted": 0}, {"atoms": "Y6–O3", "group": "OH", "length_ang": 2.154, "bond_order": 0.73, "charge": -0.94, "hydrogen_bonds_accepted": 0, "angle_from_the_leaving_atom": 100}, {"atoms": "Y6–O7", "group": "OH", "length_ang": 2.245, "bond_order": 0.51, "charge": -0.86, "hydrogen_bonds_accepted": 2, "angle_from_the_leaving_atom": 88}, {"atoms": "Y6–O8", "group": "OH₂", "length_ang": 2.413, "bond_order": 0.3, "charge": -0.74, "hydrogen_bonds_accepted": 0, "angle_from_the_leaving_atom": 78}, {"atoms": "Y6–O9", "group": "OH₂", "length_ang": 2.456, "bond_order": 0.28, "charge": -0.7, "hydrogen_bonds_accepted": 0, "angle_from_the_leaving_atom": 90}, {"atoms": "Y6–Cl10", "group": "Cl", "length_ang": 2.701, "bond_order": 0.6, "charge": -0.63, "hydrogen_bonds_accepted": 0, "angle_from_the_leaving_atom": 160}]}, {"point": "saddle 2", "what": "Between the two ends of its descents, Y6–O5 breaks.", "unstable_mode_per_cm": "104i", "that_mode_mostly_changes": ["O5–Y6"], "free_energy_at_25_C_kJ_per_mol": {"ωB97M-V": -93.7, "PBE0-D3(BJ)": -75.5, "r²SCAN-D4": -91.6, "LC-ωPBE-D3(BJ)": -86.2, "ωB97M-V in C-PCM": -131.3}, "energy_without_thermal_terms_by_ωB97M-V_kJ_per_mol": -179.7, "centre": "Y6", "centre's_charge": 1.4, "centre's_neighbours": [{"atoms": "Y6–O5", "group": "OH(Y), which leaves", "length_ang": 3.207, "bond_order": 0.07, "charge": -0.86, "hydrogen_bonds_accepted": 1}, {"atoms": "Y6–Y2", "group": "Y(O)(O)(O)(O)(O)(O)", "length_ang": 4.02, "bond_order": 0, "charge": 1.42, "angle_from_the_leaving_atom": 34}, {"atoms": "Y6–O8", "group": "OH₂", "length_ang": 2.384, "bond_order": 0.32, "charge": -0.77, "hydrogen_bonds_accepted": 0, "angle_from_the_leaving_atom": 51}, {"atoms": "Y6–Cl10", "group": "Cl", "length_ang": 2.605, "bond_order": 0.77, "charge": -0.54, "hydrogen_bonds_accepted": 0, "angle_from_the_leaving_atom": 144}, {"atoms": "Y6–O11", "group": "OH", "length_ang": 2.181, "bond_order": 0.6, "charge": -0.9, "hydrogen_bonds_accepted": 1, "angle_from_the_leaving_atom": 69}, {"atoms": "Y6–O12", "group": "OH", "length_ang": 2.201, "bond_order": 0.57, "charge": -0.91, "hydrogen_bonds_accepted": 1, "angle_from_the_leaving_atom": 114}, {"atoms": "Y6–O13", "group": "OH₂", "length_ang": 2.366, "bond_order": 0.34, "charge": -0.75, "hydrogen_bonds_accepted": 0, "angle_from_the_leaving_atom": 74}]}, {"point": "the products' complex", "molecules": "YH₈O₅Cl + YH₇O₅", "free_energy_at_25_C_kJ_per_mol": {"ωB97M-V": -114.0, "PBE0-D3(BJ)": -96.2, "r²SCAN-D4": -107.7, "LC-ωPBE-D3(BJ)": -108.6, "ωB97M-V in C-PCM": -159.3}, "energy_without_thermal_terms_by_ωB97M-V_kJ_per_mol": -188.2, "centre": "Y6", "centre's_charge": 1.3, "centre's_neighbours": [{"atoms": "Y6–O5", "group": "OH(Y), which leaves", "length_ang": 4.328, "bond_order": 0, "charge": -0.91, "hydrogen_bonds_accepted": 1}, {"atoms": "Y6–O3", "group": "OH", "length_ang": 2.142, "bond_order": 0.75, "charge": -0.93, "hydrogen_bonds_accepted": 0}, {"atoms": "Y6–O7", "group": "OH₂", "length_ang": 2.388, "bond_order": 0.32, "charge": -0.75, "hydrogen_bonds_accepted": 0}, {"atoms": "Y6–O8", "group": "OH", "length_ang": 2.231, "bond_order": 0.51, "charge": -0.84, "hydrogen_bonds_accepted": 2}, {"atoms": "Y6–O9", "group": "OH₂", "length_ang": 2.352, "bond_order": 0.34, "charge": -0.74, "hydrogen_bonds_accepted": 0}, {"atoms": "Y6–Cl10", "group": "Cl", "length_ang": 2.677, "bond_order": 0.63, "charge": -0.62, "hydrogen_bonds_accepted": 0}, {"atoms": "Y6–O13", "group": "OH₂", "length_ang": 2.454, "bond_order": 0.28, "charge": -0.7, "hydrogen_bonds_accepted": 0}]}], "barrier": {"at_25_C_kJ_per_mol": {"ωB97M-V": 55.0, "PBE0-D3(BJ)": 43.8, "r²SCAN-D4": 41.5, "LC-ωPBE-D3(BJ)": 49.4, "ωB97M-V in C-PCM": 82.0}, "range_over_the_methods_kJ_per_mol": 40.5, "that_range_as_percent_of_ωB97M-V's_barrier": 74, "by_ωB97M-V_it_runs": "from intermediate 1 to saddle 2", "its_parts_by_ωB97M-V_kJ_per_mol": {"energy_in_a_vacuum": 55.1, "the_continuum": -10.5, "zero_point_energy": -0.3, "thermal_enthalpy": -8.4, "minus_T_times_entropy": 19.0}, "the_same_rise_by_the_structures'_B3LYP-D4_kJ_per_mol": 44.4}, "rates": [{"celsius": 25, "barrier_by_ωB97M-V_kJ_per_mol": 55.0, "log10_of_the_rate_per_second_with_1_mol_per_L_of_etchant_with_its_parts_together": {"ωB97M-V": 3.2, "PBE0-D3(BJ)": 5.1, "r²SCAN-D4": 5.5, "LC-ωPBE-D3(BJ)": 4.1, "ωB97M-V in C-PCM": -1.6}}, {"celsius": 80, "barrier_by_ωB97M-V_kJ_per_mol": 58.0, "log10_of_the_rate_per_second_with_1_mol_per_L_of_etchant_with_its_parts_together": {"ωB97M-V": 4.3, "PBE0-D3(BJ)": 6.0, "r²SCAN-D4": 6.3, "LC-ωPBE-D3(BJ)": 5.1, "ωB97M-V in C-PCM": 0.3}}], "another_path": {"mechanism": "binding first: the metal takes a new group, beside its waters or in place of one, and the bond breaks afterwards", "points": ["the reactants' complex", "saddle 1", "intermediate 1", {"point": "saddle 3", "what": "Between the two ends of its descents, H18 moves from O13 to O5 and H27 moves from O7 to O13.", "unstable_mode_per_cm": "861i", "that_mode_mostly_changes": ["O13–H27", "O7–H27"], "free_energy_at_25_C_kJ_per_mol": {"ωB97M-V": -92.1, "PBE0-D3(BJ)": -80.0, "r²SCAN-D4": -93.6, "LC-ωPBE-D3(BJ)": -89.5, "ωB97M-V in C-PCM": -138.1}, "energy_without_thermal_terms_by_ωB97M-V_kJ_per_mol": -166.8, "note": "By ωB97M-V, with the thermal terms, it lies under a neighbouring minimum, and so is no barrier from that side.", "centre": "Y6", "centre's_charge": 1.3, "centre's_neighbours": [{"atoms": "Y6–O5", "group": "OH₂(Y), which leaves", "length_ang": 2.55, "bond_order": 0.2, "charge": -0.69, "hydrogen_bonds_accepted": 0}, {"atoms": "Y6–O7", "group": "OH₂", "length_ang": 2.285, "bond_order": 0.44, "charge": -0.82, "hydrogen_bonds_accepted": 0, "angle_from_the_leaving_atom": 80}, {"atoms": "Y6–O8", "group": "OH₂", "length_ang": 2.355, "bond_order": 0.33, "charge": -0.74, "hydrogen_bonds_accepted": 0, "angle_from_the_leaving_atom": 87}, {"atoms": "Y6–O9", "group": "OH", "length_ang": 2.089, "bond_order": 0.88, "charge": -0.87, "hydrogen_bonds_accepted": 0, "angle_from_the_leaving_atom": 177}, {"atoms": "Y6–Cl10", "group": "Cl", "length_ang": 2.67, "bond_order": 0.63, "charge": -0.61, "hydrogen_bonds_accepted": 0, "angle_from_the_leaving_atom": 79}, {"atoms": "Y6–O11", "group": "OH₂", "length_ang": 2.346, "bond_order": 0.36, "charge": -0.74, "hydrogen_bonds_accepted": 0, "angle_from_the_leaving_atom": 79}], "other_changing_bonds": [{"atoms": "O5–H18", "length_ang": 1.027, "bond_order": 0.64}, {"atoms": "O7–H27", "length_ang": 1.201, "bond_order": 0.43}, {"atoms": "O13–H18", "length_ang": 1.553, "bond_order": 0.18}, {"atoms": "O13–H27", "length_ang": 1.221, "bond_order": 0.42}]}, {"point": "intermediate 2", "what": "an intermediate with the bond whole, and a new group other than water on the metal", "molecules": "Y₂H₁₃O₉Cl + H₂O", "free_energy_at_25_C_kJ_per_mol": {"ωB97M-V": -92.1, "PBE0-D3(BJ)": -74.2, "r²SCAN-D4": -84.2, "LC-ωPBE-D3(BJ)": -84.5, "ωB97M-V in C-PCM": -130.5}, "energy_without_thermal_terms_by_ωB97M-V_kJ_per_mol": -175.4, "centre": "Y6", "centre's_charge": 1.38, "centre's_neighbours": [{"atoms": "Y6–O5", "group": "OH₂(Y), which leaves", "length_ang": 2.507, "bond_order": 0.22, "charge": -0.66, "hydrogen_bonds_accepted": 0}, {"atoms": "Y6–O7", "group": "OH", "length_ang": 2.238, "bond_order": 0.48, "charge": -0.87, "hydrogen_bonds_accepted": 2, "angle_from_the_leaving_atom": 78}, {"atoms": "Y6–O8", "group": "OH", "length_ang": 2.195, "bond_order": 0.57, "charge": -0.89, "hydrogen_bonds_accepted": 1, "angle_from_the_leaving_atom": 81}, {"atoms": "Y6–O9", "group": "OH", "length_ang": 2.135, "bond_order": 0.74, "charge": -0.94, "hydrogen_bonds_accepted": 0, "angle_from_the_leaving_atom": 93}, {"atoms": "Y6–Cl10", "group": "Cl", "length_ang": 2.646, "bond_order": 0.69, "charge": -0.59, "hydrogen_bonds_accepted": 0, "angle_from_the_leaving_atom": 166}]}, {"point": "saddle 4", "what": "Between the two ends of its descents, Y6–O5 breaks.", "unstable_mode_per_cm": "83i", "that_mode_mostly_changes": ["O5–Y6"], "free_energy_at_25_C_kJ_per_mol": {"ωB97M-V": -94.9, "PBE0-D3(BJ)": -69.1, "r²SCAN-D4": -85.4, "LC-ωPBE-D3(BJ)": -84.4, "ωB97M-V in C-PCM": -131.7}, "energy_without_thermal_terms_by_ωB97M-V_kJ_per_mol": -175.6, "note": "By ωB97M-V, with the thermal terms, it lies under a neighbouring minimum, and so is no barrier from that side.", "centre": "Y6", "centre's_charge": 1.28, "centre's_neighbours": [{"atoms": "Y6–O5", "group": "OH₂(Y), which leaves", "length_ang": 2.797, "bond_order": 0.13, "charge": -0.68, "hydrogen_bonds_accepted": 0}, {"atoms": "Y6–O4", "group": "OH₂", "length_ang": 2.462, "bond_order": 0.28, "charge": -0.7, "hydrogen_bonds_accepted": 0, "angle_from_the_leaving_atom": 142}, {"atoms": "Y6–O7", "group": "OH₂", "length_ang": 2.38, "bond_order": 0.33, "charge": -0.73, "hydrogen_bonds_accepted": 0, "angle_from_the_leaving_atom": 70}, {"atoms": "Y6–O8", "group": "OH₂", "length_ang": 2.41, "bond_order": 0.3, "charge": -0.74, "hydrogen_bonds_accepted": 0, "angle_from_the_leaving_atom": 98}, {"atoms": "Y6–O9", "group": "OH", "length_ang": 2.252, "bond_order": 0.5, "charge": -0.89, "hydrogen_bonds_accepted": 1, "angle_from_the_leaving_atom": 59}, {"atoms": "Y6–Cl10", "group": "Cl", "length_ang": 2.703, "bond_order": 0.61, "charge": -0.62, "hydrogen_bonds_accepted": 0, "angle_from_the_leaving_atom": 144}, {"atoms": "Y6–O13", "group": "OH", "length_ang": 2.156, "bond_order": 0.72, "charge": -0.95, "hydrogen_bonds_accepted": 0, "angle_from_the_leaving_atom": 84}], "other_imaginary_modes_counted_as_real_per_cm": ["56i"]}, "the products' complex"], "barrier_at_25_C_kJ_per_mol": {"ωB97M-V": 56.6, "PBE0-D3(BJ)": 50.1, "r²SCAN-D4": 48.9, "LC-ωPBE-D3(BJ)": 51.1, "ωB97M-V in C-PCM": 82.9}}, "net_reaction": {"about": "That bond's reaction with the neutral reagent, between separate molecules in the continuum with no explicit water, each at 1 mol/L but for water, which is pure. The form of [OH][Y]([OH])(<-[OH2])[O][Y]([OH])([OH])<-[OH2] that is used has OH(Y) and OH(Y)(Y) in place of the named form's O(Y)(Y) and OH₂(Y), since none was found that is clearly lower by ωB97M-V. Against eight measured equilibria, ωB97M-V's net reactions are 28 kJ/mol (109%) too favourable for the four in which HF replaces a borate's OH, and 6 (47%) off on average for the rest.", "smiles": "Cl + [OH][Y]([OH])(<-[OH2])[O][Y]([OH])([OH])<-[OH2] >> [OH][Y]([OH])(<-[OH2])[Cl] + [OH][Y]([OH])([OH])<-[OH2]", "free_energy_at_25_C_kJ_per_mol": {"ωB97M-V": -43.8, "PBE0-D3(BJ)": -40.0, "r²SCAN-D4": -39.5, "LC-ωPBE-D3(BJ)": -38.3, "CCSD(T)": -44.8, "ωB97M-V in C-PCM": -34.1}, "energy_without_thermal_terms_by_ωB97M-V_kJ_per_mol": -33.0}, "starts_in_the_search": 9991, "series": ["M(OH)₂(H₂O)–OM(OH)₂(H₂O), in which what changes is the element M", "Y(OH)₂(H₂O)–OY(OH)₂(H₂O) with each etchant"], "structures_ang": {"the separate cluster": ["O 2.462 2.330 1.285", "Y 1.406 0.470 1.296", "O 2.403 -1.088 2.382", "O -0.642 0.693 2.077", "O 0.980 -0.240 -0.800", "Y -1.080 -0.512 -1.600", "O -1.293 -2.399 -2.552", "O -2.215 -0.353 0.407", "O -1.577 1.175 -2.803", "H 3.329 2.577 1.630", "H 3.303 -1.110 2.731", "H -1.615 0.081 1.150", "H -0.979 1.528 2.429", "H -1.569 -2.657 -3.440", "H -2.640 -1.133 0.794", "H 1.728 -0.575 -1.316", "H -2.001 1.212 -3.670"], "the reactants' complex": ["O -2.156 -2.064 0.449", "Y -2.083 -0.081 -0.829", "O -4.174 0.187 -1.195", "O -0.917 -1.181 -2.319", "O -0.722 0.590 0.808", "Y 1.332 -0.423 1.018", "O 3.310 -0.973 1.595", "O 0.265 -2.344 1.161", "O 1.434 -0.572 -1.353", "Cl 1.488 2.455 -2.382", "O -1.521 2.015 -1.830", "O 2.113 1.851 0.580", "O 0.999 0.317 3.293", "H -1.187 -2.279 0.753", "H -4.873 0.674 -0.742", "H -2.498 -2.862 0.018", "H -0.978 -1.035 -3.273", "H 4.169 -0.901 2.025", "H 0.642 -3.232 1.210", "H -0.836 1.479 1.171", "H 1.591 0.312 -1.754", "H -2.007 2.273 -2.629", "H -0.563 2.185 -2.027", "H 0.562 -0.876 -1.780", "H 3.055 2.014 0.741", "H 1.945 2.154 -0.348", "H 1.518 -0.079 4.010", "H 0.092 0.395 3.631"], "saddle 1": ["O -2.102 -1.846 0.772", "Y -2.162 -0.147 -0.860", "O -4.206 0.325 -1.046", "O -1.184 -1.559 -2.221", "O -0.711 0.752 0.590", "Y 1.357 -0.211 0.766", "O 3.484 -0.508 0.747", "O 0.379 -2.133 1.295", "O 1.258 -1.083 -1.459", "Cl 1.713 2.014 -1.698", "O -1.341 1.618 -2.271", "O 1.857 2.153 1.370", "O 1.245 -0.055 3.195", "H -1.106 -2.031 1.005", "H -5.122 0.608 -1.102", "H -2.499 -2.701 0.549", "H -1.282 -1.527 -3.182", "H 4.345 -0.075 0.723", "H 0.719 -2.940 0.883", "H -0.712 1.719 0.615", "H 1.540 -0.324 -2.005", "H -0.382 1.809 -2.113", "H -1.792 2.476 -2.222", "H 0.328 -1.319 -1.802", "H 2.727 2.290 1.778", "H 1.931 2.529 0.466", "H 0.620 -0.653 3.635", "H 1.099 0.818 3.593"], "intermediate 1": ["O 2.222 2.928 -0.134", "Y 1.199 1.256 0.661", "O -0.661 -2.146 -3.066", "O 2.586 -0.659 0.023", "O 0.115 0.605 -1.228", "Y -1.158 -1.271 -1.162", "O 0.483 -2.247 0.020", "O -2.267 0.142 0.450", "O -2.885 -0.141 -2.494", "Cl -2.997 -3.067 -0.328", "O 2.626 1.494 2.611", "O -0.740 1.982 1.445", "O 0.538 -0.641 2.081", "H 2.831 3.663 -0.255", "H 3.000 2.355 2.855", "H 1.901 -1.392 -0.083", "H 2.402 1.053 3.446", "H 0.663 0.644 -2.025", "H -2.795 -0.261 1.154", "H 3.013 -0.564 -0.842", "H -3.262 -0.580 -3.273", "H -3.637 0.258 -2.028", "H 0.551 -3.205 0.135", "H -1.060 -2.065 -3.942", "H -1.723 0.896 0.877", "H -1.046 2.871 1.216", "H 0.439 -1.392 1.413", "H -0.339 -0.517 2.474"], "saddle 2": ["O -0.947 -0.983 1.528", "Y 1.294 -0.588 0.686", "O 1.469 -1.620 2.908", "O 0.686 1.534 1.638", "O 1.480 0.665 -1.169", "Y -1.687 1.117 -1.403", "O 0.679 -2.239 -0.678", "O -0.017 1.180 -3.104", "O 3.444 -0.752 0.884", "Cl -3.558 2.312 -2.765", "O -0.781 2.672 -0.170", "O -2.840 0.257 0.262", "O -1.339 -1.185 -1.828", "H -1.193 -1.919 1.564", "H 2.251 -2.117 3.193", "H 0.729 0.919 -2.422", "H 1.432 2.116 1.847", "H 1.320 -2.568 -1.323", "H -0.042 0.485 -3.780", "H 1.865 1.533 -0.979", "H 3.912 -1.167 1.621", "H 0.112 2.042 0.959", "H -1.358 3.348 0.213", "H -2.099 -1.728 -1.573", "H -1.723 -0.511 1.062", "H -3.290 0.864 0.867", "H 0.712 -2.022 3.361", "H -0.512 -1.645 -1.398"], "the products' complex": ["O 2.699 2.788 2.593", "Y 1.485 1.546 1.354", "O -3.344 -1.353 -1.225", "O 2.786 0.188 0.192", "O 0.839 2.468 -0.546", "Y -1.273 -1.308 -0.680", "O 1.099 -1.368 -0.956", "O -1.555 -0.594 1.415", "O -0.940 0.885 -1.464", "Cl -1.036 -3.856 0.106", "O 0.802 -0.443 2.503", "O -0.844 1.863 1.866", "O -0.964 -2.035 -3.003", "H 3.157 3.621 2.425", "H -0.120 -0.666 2.147", "H 3.452 -0.335 0.658", "H 1.357 -1.219 2.331", "H 1.510 2.636 -1.223", "H -2.264 -0.960 1.962", "H 1.799 -0.767 -0.496", "H -1.736 1.411 -1.630", "H -0.218 1.541 -1.118", "H 1.518 -2.231 -1.081", "H -3.816 -1.622 -2.023", "H -1.289 0.969 1.683", "H -1.298 2.515 1.311", "H -0.137 -1.808 -3.457", "H -1.672 -1.866 -3.644"], "saddle 3": ["O 2.759 0.170 -0.891", "Y 1.880 -0.186 1.107", "O 3.599 -0.277 2.322", "O 1.110 -2.204 0.828", "O 0.223 1.287 0.080", "Y -1.242 0.249 -1.730", "O -2.830 0.782 -0.176", "O -0.999 -1.783 -0.565", "O -2.427 -0.517 -3.271", "Cl -1.010 2.752 -2.630", "O 0.893 -0.272 -2.549", "O 0.334 0.211 2.909", "O -1.652 1.520 1.796", "H 3.640 -0.133 -1.150", "H 4.400 -0.043 2.800", "H -1.758 -2.075 -0.037", "H 1.646 -2.931 0.482", "H -0.474 1.558 0.785", "H -0.159 -2.001 -0.013", "H 1.017 -1.141 -2.959", "H -2.980 -0.787 -4.009", "H 0.600 2.107 -0.277", "H -3.546 0.158 0.012", "H 1.703 -0.120 -1.914", "H -0.508 0.679 2.623", "H 0.067 -0.542 3.458", "H -2.339 1.153 0.856", "H -1.948 2.385 2.113"], "intermediate 2": ["O 1.418 1.684 3.251", "Y 0.678 1.395 1.255", "O 0.702 3.351 0.451", "O 2.795 0.780 0.314", "O -0.147 0.551 -1.030", "Y -1.658 -1.446 -1.158", "O 0.281 -2.357 -0.508", "O -2.889 -0.167 0.134", "O -1.891 -1.256 -3.272", "Cl -3.042 -3.654 -0.701", "O 0.574 -0.962 1.669", "O -1.617 1.343 1.716", "O 2.039 -0.833 -1.676", "H 1.702 2.509 3.664", "H 0.696 4.170 -0.053", "H 2.691 0.147 -0.443", "H 3.428 0.371 0.925", "H 0.678 0.235 -1.489", "H -3.760 -0.429 0.461", "H 0.484 -1.578 0.866", "H -2.584 -0.798 -3.765", "H -0.481 1.300 -1.551", "H 0.385 -3.315 -0.421", "H -0.073 -1.272 2.321", "H -2.186 0.740 1.088", "H -2.075 2.194 1.778", "H 2.390 -1.131 -2.528", "H 1.463 -1.573 -1.298"], "saddle 4": ["O 3.165 2.396 2.135", "Y 1.650 1.158 1.291", "O 0.599 2.709 -0.212", "O -2.631 -2.471 -0.514", "O 1.673 -0.010 -0.836", "Y -1.004 -0.747 -1.179", "O -0.045 -1.967 0.625", "O -1.911 0.472 0.692", "O -0.212 1.151 -2.099", "Cl -3.312 -0.115 -2.435", "O 2.011 -0.964 1.813", "O -0.193 1.239 2.477", "O -0.215 -2.090 -2.669", "H 4.047 2.212 2.484", "H 0.223 2.201 -1.017", "H -3.407 -2.477 -1.099", "H -0.628 1.533 -2.883", "H 1.176 3.399 -0.572", "H -1.277 0.796 1.425", "H 0.774 -1.621 1.137", "H 1.396 0.505 -1.632", "H 2.323 -0.677 -1.103", "H -0.668 -2.289 1.294", "H 2.056 -1.209 2.748", "H -2.478 1.228 0.476", "H -0.475 2.074 2.876", "H -0.318 -3.047 -2.755", "H -2.325 -3.391 -0.469"]}, "run_times": ["search by a learned potential (OrbMol-v2) plus a model of solvation (28 atoms): 877 s on 32 vCPUs (AMD EPYC).", "convergence of saddles, with the descents to their ends, by B3LYP-D4 in C-PCM water, in PySCF, 7 runs (28 atoms): 728 to 1,592 s each on 16 vCPUs (AMD EPYC, Intel Xeon).", "relaxation of the lowest candidates by B3LYP-D4 in C-PCM water, in PySCF, 6 runs (28 atoms): 605 to 1,257 s each on 16 vCPUs (AMD EPYC, Intel Xeon).", "search by a learned potential (OrbMol-v2) plus a model of solvation, 8 runs (11 to 28 atoms): 95 to 1,233 s each on 16 vCPUs (AMD EPYC, Intel Xeon).", "vibrations by B3LYP-D4 in C-PCM water, in PySCF, 8 runs (28 atoms): 875 to 1,745 s each on 32 vCPUs (AMD EPYC, Intel Xeon).", "def2-TZVPD single points in PySCF, in four functionals in SMD water, and in ωB97M-V also in C-PCM and a vacuum, 13 runs (28 atoms): 753 to 1,982 s each on 8 vCPUs (AMD EPYC, Intel Xeon).", "relaxation of the lowest candidates by B3LYP-D4 in C-PCM water, in PySCF, 2 runs (17 atoms): 325 to 473 s each on 8 vCPUs (AMD EPYC, Intel Xeon).", "vibrations by B3LYP-D4 in C-PCM water, in PySCF, 2 runs (17 atoms): 395 to 551 s each on 16 vCPUs (AMD EPYC).", "def2-TZVPD single points in PySCF, in four functionals in SMD water, and in ωB97M-V also in C-PCM and a vacuum, 6 runs (2 to 17 atoms): 9 to 575 s each on 4 vCPUs (AMD EPYC).", "relaxation of the lowest candidates by B3LYP-D4 in C-PCM water, in PySCF, 4 runs (2 to 11 atoms): 16 to 324 s each on 4 vCPUs (AMD EPYC).", "vibrations by B3LYP-D4 in C-PCM water, in PySCF, 4 runs (2 to 11 atoms): 7 to 194 s each on 4 vCPUs (AMD EPYC).", "search by a learned potential (OrbMol-v2) plus a model of solvation, 3 runs (2 to 10 atoms): 9 to 288 s each on 4 vCPUs (AMD EPYC)."]}